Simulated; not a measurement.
{"title": "First ligand exchange, on α-cristobalite SiO₂(101) with 4.9 single silanols per nm²: Hf(OiPr)₄ monomer binds at O–H and loses OiPr as iPrOH", "sort": "first ligand exchange", "process": "Steps of this sort occur in a precursor's half-cycle of atomic layer deposition. These molecules and this surface are one of many combinations that were calculated for comparison, and need not be a working process.", "equation": "O–H* + Hf(OiPr)₄ → O–Hf(OiPr)₃* + iPrOH", "notation": "A star marks what is bound to the surface. OiPr is isopropoxo. Hf(OiPr)₄ arrives as a monomer. Such compounds can form dimers or chains, and the energies leave out what it takes to part those.", "surface": "α-cristobalite SiO₂(101) with 4.9 single silanols per nm²", "molecules": ["Hf(OiPr)₄, tetraisopropoxohafnium", "iPrOH, isopropanol"], "series": [{"series": "on several surfaces: Hf(OiPr)₄ monomer binds at X–H and loses OiPr as iPrOH", "what_changes": "the surface", "here": "α-cristobalite SiO₂(101) with 4.9 single silanols per nm²"}, {"series": "on α-cristobalite SiO₂(101) with 4.9 single silanols per nm²: M(OiPr)₄ binds at O–H and loses OiPr as iPrOH", "what_changes": "the central atom M", "here": "Hf (monomer)"}, {"series": "on α-cristobalite SiO₂(101) with 4.9 single silanols per nm²: HfL₄ binds at O–H and loses L as HL", "what_changes": "the ligand L", "here": "OiPr (monomer)"}], "method": {"slab": "The slab was cut from the bulk crystal, with two sheets of tetrahedra. Its lowest layers are held at the bulk's places, and their cut bonds are capped with H. Its top was annealed with the learned potential PET-MAD-S 1.6, and r²SCAN+rVV10 then chose among several forms. The cell has r²SCAN+rVV10's own lattice constants. For this record DFT relaxed all but the 40 held atoms of the slab's 112 (Si₃₂H₁₆O₆₄), in a periodic cell of 12.86 by 12.86 Å at 99° (1.63 nm²) that is 30 Å high.", "dft": "Plane-wave PAW DFT in our DFT code, with a cutoff of 540 eV (around which the plane waves fade out), the Γ point alone, Gaussian smearing of 0.01 eV and a dipole correction. Each gas is one molecule in a box, at the same cutoff. Structures were converged on r²SCAN+rVV10's own forces, to 0.03 eV/Å unless a doubt says otherwise, by our optimiser, in which a learned potential only chooses the next point. Each energy is then a single point with a search for lower electronic states, magnetic ones included. The values in HSE06-D3(BJ), rev-vdW-DF2, RPBE and ωB97M-V are such single points on r²SCAN+rVV10's structures, and not those methods' own minima or saddles. RPBE has no dispersion term, so can put a state that dispersion binds, as it does a large adsorbed molecule, far too high.", "search": "Paths were searched with the potential PET-MAD (PET-MAD-S 1.6, learned from r²SCAN without spin), with D3(BJ) added. From 16 choices of reacting atoms it relaxed 214 poses with the bonds half made, tried to climb from 34 of them to saddles, and drove the bonds from 20 other starts, and found 32 paths, repeats included. The choices were of these sorts: at an OH bonded to one Si, with that group's own hydrogen; at an OH bonded to one Si, with the proton of a neighbour, an OH bonded to one Si; at an OH bonded to one Si, with that group's own hydrogen, from a start that also touches an OH bonded to one Si. A second learned potential made 192 further searches for saddles and relaxed 200 poses of the adsorbed gas. The path that is given began as the second potential's proposal. 8 of the lowest paths were then tried in DFT. The record gives one that runs downhill from the gas if there is one, and otherwise the lowest, preferring those without side reactions. A lower path, or another reaction altogether, may exist. Any barrier between the gas and the path's start wasn't searched for in DFT.", "warnings": "The optimiser's points go through the program's interface for dynamics, which can warn of a trajectory's energy whenever the search jumps to an unrelated structure. A real change of electronic state at a given structure shows against its single point, and is then listed as a doubt."}, "known_errors": ["This sort of step missed our check against measurements. Against 4 measured apparent activation energies, of silanes with silica's OH and of water with Al–CH₃, with zero-point terms added, r²SCAN+rVV10 was off by 0.27 eV on average (31% of their mean size), and too low in 2. On the same structures the error was 0.26 eV (30%) in HSE06-D3(BJ), 0.28 eV (33%) in rev-vdW-DF2, 0.48 eV (56%) in RPBE. Of 5 differences over 0.3 eV between those cases, r²SCAN+rVV10 had the right sign in 3, and was off by 0.45 eV (55%) on average. One reference was measured in supercritical CO₂, and one is our slope through two measured rates. No barrier of a metal precursor, or on a nitride, was checked. As a rough test of energies, one molecule's ligand exchanges in r²SCAN+rVV10 released this share of a whole cycle's measured heat, which includes the film's condensation: 72% for Al₂O₃.", "In 97 random steps of this kind, searched with one potential, a second search with twice the tries found a path more than 0.1 eV lower, or one with no barrier, in 16, where barriers averaged 0.9 eV. Three slower ones hadn't ended, and neither search can find a mechanism that wasn't among its routes.", "On our structures, mostly of non-metals, VASP's single points repeated 133 of r²SCAN+rVV10's barriers to 0.008 eV on average (1% of their mean size), and 159 reaction energies to 0.012 eV (1%). A finer k-mesh moved such values by under 0.01 eV on average (under 1%), and by 0.17 eV at most.", "Energies are electronic ones, extrapolated to no smearing, with no zero-point, thermal or entropy terms and no spin–orbit coupling. They hold for this slab and coverage, and the slab's size wasn't varied for this case."], "doubts": ["Some of these results are doubtful; see the notes after them."], "reacting_bonds": {"site_and_mechanism": "at an OH bonded to one Si, with that group's own hydrogen, from a start that also touches an OH bonded to one Si", "bonds_to_form": ["H102–O117", "Hf113–O98"], "bonds_to_break": ["O98–H102"], "pairs_that_the_search_drew_together": ["Hf113–O105"], "bonds_free_to_break_or_stay": ["Hf113–O117"]}, "outcome": "No saddle was found, and the barrier is unknown. It's probably small, as the path reached the product from a minimum with no clear hump.", "values": [{"quantity": "barrier", "definition": "No saddle was found, in r²SCAN+rVV10. The other methods didn't test that.", "eV": null}, {"quantity": "adsorption energy", "definition": "The energy of the adsorbed complex less that of the reactants apart. It's negative where the gas binds, before it reacts. Only places near the reacting sites were searched.", "eV": {"r²SCAN+rVV10": -1.69, "HSE06-D3(BJ)": -1.64, "rev-vdW-DF2": -1.43, "RPBE": 0.46, "ωB97M-V": -1.7}, "agreement": "The slab's 4 methods with dispersion agree on the sign, and span 0.27 eV, or 16% of r²SCAN+rVV10's value. RPBE, without dispersion, has the opposite sign to r²SCAN+rVV10."}, {"quantity": "reaction energy", "definition": "The energy of the products apart less that of the reactants apart. It's negative where the step releases energy. The surface after was relaxed from this path's end, and may not be in its lowest form.", "eV": {"r²SCAN+rVV10": -1.42, "HSE06-D3(BJ)": -1.43, "rev-vdW-DF2": -1.2, "RPBE": -0.03, "ωB97M-V": -1.44}, "agreement": "The slab's 4 methods with dispersion agree on the sign, and span 0.24 eV, or 17% of r²SCAN+rVV10's value."}, {"quantity": "reaction energy before anything leaves", "definition": "The energy of the path's end less that of the reactants apart.", "eV": {"r²SCAN+rVV10": -2.33, "HSE06-D3(BJ)": -2.21, "rev-vdW-DF2": -1.97, "RPBE": 0.37, "ωB97M-V": -2.39}, "agreement": "The slab's 4 methods with dispersion agree on the sign, and span 0.42 eV, or 18% of r²SCAN+rVV10's value. RPBE, without dispersion, has the opposite sign to r²SCAN+rVV10."}, {"quantity": "desorption energy of what leaves", "definition": "The energy of the products apart less that of the path's end. It includes the surface's relaxation afterwards, and no barrier to it was searched for.", "eV": {"r²SCAN+rVV10": 0.91, "HSE06-D3(BJ)": 0.77, "rev-vdW-DF2": 0.76, "RPBE": -0.4, "ωB97M-V": 0.95}, "agreement": "The slab's 4 methods with dispersion agree on the sign, and span 0.19 eV, or 21% of r²SCAN+rVV10's value. RPBE, without dispersion, has the opposite sign to r²SCAN+rVV10."}], "notes": ["A separate search over sites and conformers found no product of this equation alone that lies more than 0.05 eV below this path's.", "DFT's first path began at -1.60 eV from the reactants apart in r²SCAN+rVV10, had no saddle, and left the barrier unknown. It then tried the proposed paths that have saddles. That gave a path whose saddles and end reach -2.18 eV, and whose last energy, with any further reactions, is -1.23 eV. It was less sound or not clearly better, so this record gives the first. The first's last energy is -1.42 eV."], "states": {"about": "All of these are r²SCAN+rVV10's, unless a key names another method. An atom's number is its place in the cell, and a bonded neighbour is any atom within about 1.3 times the sum of the covalent radii, which at a saddle can be a mere contact. Energies count from the surface before the step, with any arriving gas far away. Stiff vibrations are the harmonic ones above 1300 cm⁻¹, of the atoms around the reacting bonds alone. A slab's gap and edges are those of the whole thin slab at its k-points, surface states and underside included, so they aren't the material's own. Where a molecule has no bound empty level, its LUMO is a state of its box. The dipole is the whole cell's, and is positive where its positive end is on top.", "in_order": [{"state": "the surface before the step", "is": "a minimum", "lengths_Å": {"O98–H102": 0.97}, "stiff_vibrations_per_cm": [3733, 3803], "bonded_neighbours_Å": {"O98": "H102 0.97, Si74 1.63", "H102": "O98 0.97", "O105": "H109 0.96, Si81 1.63"}, "bader_charges_e": {"O98": -1.46, "H102": 0.62, "O105": -1.45}, "gap_eV": {"r²SCAN+rVV10": 6.72, "HSE06-D3(BJ)": 7.77}, "band_edges_from_the_vacuum_eV": {"r²SCAN+rVV10": {"highest_filled": -8.31, "lowest_empty": -1.59}, "HSE06-D3(BJ)": {"highest_filled": -9.17, "lowest_empty": -1.4}}, "dipole_e_Å": -0.08}, {"state": "the arriving gas", "is": "a molecule of HfC₁₂H₂₈O₄", "lengths_Å": {"Hf113–O117": 1.92}, "stiff_vibrations_per_cm": [1307, 1355, 2962], "bonded_neighbours_Å": {"Hf113": "O128 1.92, O139 1.92, O150 1.92, O117 1.92", "O117": "C115 1.41, Hf113 1.92"}, "bader_charges_e": {"Hf113": 2.64, "O117": -1.27}, "homo_lumo_gap_eV": {"r²SCAN+rVV10": 5.94, "HSE06-D3(BJ)": 6.44}}, {"state": "the adsorbed complex", "is": "a minimum off the path, the lowest that was found with the gas whole, which may lie at another site", "energy_eV": -1.69, "lengths_Å": {"Hf113–O117": 1.93, "Hf113–O105": 2.38, "O139–H102": 1.63}, "stiff_vibrations_per_cm": [1343, 2933, 3065, 3648], "bonded_neighbours_Å": {"H102": "O98 1.00", "O105": "H109 0.97, Si81 1.65, Hf113 2.38", "Hf113": "O128 1.92, O117 1.93, O150 1.99, O139 2.01, O105 2.38", "O117": "C115 1.41, Hf113 1.93", "O139": "C137 1.43, Hf113 2.01"}, "bader_charges_e": {"H102": 0.66, "O105": -1.46, "Hf113": 2.65, "O117": -1.23, "O139": -1.23, "sum over the atoms from the gas": 0.06}, "gap_eV": {"r²SCAN+rVV10": 4.92, "HSE06-D3(BJ)": 5.91}, "dipole_e_Å": 0.1}, {"state": "the path's start", "is": "a minimum", "energy_eV": -1.6, "lengths_Å": {"H102–O117": 1.6, "Hf113–O98": 3.66, "O98–H102": 1.0, "Hf113–O105": 2.4, "Hf113–O117": 2.02}}, {"state": "the path's end", "is": "a minimum", "energy_eV": -2.33, "lengths_Å": {"H102–O117": 0.98, "Hf113–O98": 2.07, "O98–H102": 2.23, "Hf113–O105": 2.41, "Hf113–O117": 2.43}, "stiff_vibrations_per_cm": [1345, 1427, 3017, 3507, 3732], "bonded_neighbours_Å": {"O98": "Si74 1.59, Hf113 2.07", "H102": "O117 0.98", "O105": "H109 0.97, Si81 1.65, Hf113 2.41", "Hf113": "O128 1.92, O150 1.95, O139 1.98, O98 2.07, O105 2.41, O117 2.43", "O117": "H102 0.98, C115 1.48, Hf113 2.43"}, "bader_charges_e": {"O98": -1.57, "H102": 0.61, "O105": -1.46, "Hf113": 2.71, "O117": -1.18}, "gap_eV": {"r²SCAN+rVV10": 5.05, "HSE06-D3(BJ)": 6.04}, "dipole_e_Å": 0.27}, {"state": "the surface after the step", "is": "a minimum", "lengths_Å": {"Hf113–O98": 1.95, "Hf113–O105": 2.4}, "stiff_vibrations_per_cm": [3739], "bonded_neighbours_Å": {"O98": "Si74 1.60, Hf113 1.95", "O105": "H109 0.97, Si81 1.66, Hf113 2.40", "Hf113": "O128 1.90, O98 1.95, O139 1.99, O150 2.01, O105 2.40"}, "bader_charges_e": {"O98": -1.52, "O105": -1.46, "Hf113": 2.67}, "gap_eV": {"r²SCAN+rVV10": 5.37, "HSE06-D3(BJ)": 6.33}, "band_edges_from_the_vacuum_eV": {"r²SCAN+rVV10": {"highest_filled": -6.48, "lowest_empty": -1.11}, "HSE06-D3(BJ)": {"highest_filled": -7.27, "lowest_empty": -0.94}}, "dipole_e_Å": 0.35}, {"state": "the leaving gas", "is": "a molecule of C₃H₈O", "lengths_Å": {"H102–O117": 0.96}, "stiff_vibrations_per_cm": [1338, 1391, 2948, 3811], "bonded_neighbours_Å": {"H102": "O117 0.96", "O117": "H102 0.96, C115 1.43"}, "bader_charges_e": {"H102": 0.55, "O117": -1.11}, "homo_lumo_gap_eV": {"r²SCAN+rVV10": 6.31, "HSE06-D3(BJ)": 6.9}}]}, "structures": {"about": "Positions in Å of the reacting groups and the atoms that hold them, with the vacuum along +z. The slab is periodic in its plane, so two bonded atoms may be printed a cell apart. The minima and saddles are r²SCAN+rVV10's.", "the path's start": "Si74 1.20 10.58 12.36; Si81 5.08 12.26 12.74; O98 1.26 11.23 13.82; H102 1.88 10.83 14.49; O105 4.88 11.51 14.20; H109 4.85 10.54 14.15; Hf113 3.83 11.99 16.31; C114 3.49 8.56 17.11; C115 2.48 9.09 16.11; C116 1.10 9.24 16.71; O117 2.93 10.33 15.58; H118 3.22 7.56 17.46; H119 3.55 9.23 17.98; H120 4.50 8.51 16.68; H121 2.42 8.39 15.26; H122 1.14 9.92 17.56; H123 0.73 8.27 17.05; H124 0.40 9.63 15.98; C125 1.95 13.68 19.59; C126 1.57 12.65 18.53; C127 0.59 13.22 17.51; O128 2.74 12.20 17.88; H129 2.66 13.25 20.29; H130 1.07 14.01 20.14; H131 2.41 14.55 19.11; H132 1.11 11.79 19.03; H133 0.37 12.48 16.74; H134 1.02 14.10 17.03; H135 -0.34 13.51 17.99; C136 3.60 16.10 16.04; C137 4.30 14.95 15.32; C138 5.70 14.74 15.87; O139 3.51 13.75 15.44; H140 3.56 15.89 17.11; H141 2.59 16.24 15.66; H142 4.16 17.02 15.88; H143 4.37 15.18 14.25; H144 5.66 14.53 16.94; H145 6.21 13.92 15.37; H146 6.29 15.65 15.72; C147 7.62 11.05 16.01; C148 6.93 11.51 17.28; C149 7.13 10.52 18.42; O150 5.55 11.68 17.05; H151 7.49 11.78 15.21; H152 7.20 10.10 15.67; H153 8.69 10.91 16.17; H154 7.33 12.48 17.58; H155 6.59 10.86 19.31; H156 8.19 10.43 18.67; H157 6.76 9.54 18.14", "the path's end": "Si74 1.28 10.69 12.43; Si81 5.03 12.30 12.68; O98 1.69 11.31 13.83; H102 2.54 9.27 14.13; O105 4.68 11.57 14.12; H109 5.39 11.17 14.64; Hf113 2.75 11.57 15.58; C114 2.94 7.90 17.03; C115 2.28 8.06 15.69; C116 0.78 8.27 15.77; O117 2.92 9.22 15.02; H118 2.51 7.04 17.54; H119 2.77 8.79 17.64; H120 4.01 7.74 16.92; H121 2.50 7.20 15.05; H122 0.56 9.07 16.47; H123 0.31 7.34 16.12; H124 0.36 8.51 14.80; C125 -0.08 13.19 17.66; C126 -0.09 11.80 17.05; C127 -0.96 11.73 15.80; O128 1.24 11.41 16.74; H129 0.56 13.21 18.54; H130 -1.09 13.48 17.96; H131 0.29 13.91 16.93; H132 -0.48 11.08 17.79; H133 -0.98 10.73 15.38; H134 -0.56 12.41 15.04; H135 -1.99 12.03 16.03; C136 3.07 15.77 16.36; C137 3.76 14.66 15.58; C138 5.06 14.26 16.25; O139 2.87 13.55 15.44; H140 2.85 15.42 17.38; H141 2.14 16.07 15.89; H142 3.73 16.64 16.43; H143 3.98 15.02 14.56; H144 4.86 13.92 17.27; H145 5.56 13.46 15.70; H146 5.73 15.12 16.29; C147 6.44 10.23 16.63; C148 5.43 10.98 17.49; C149 5.17 10.25 18.80; O150 4.23 11.17 16.79; H151 6.79 10.84 15.78; H152 6.01 9.30 16.25; H153 7.34 9.99 17.20; H154 5.84 11.97 17.73; H155 4.38 10.75 19.36; H156 6.07 10.25 19.42; H157 4.87 9.22 18.63"}, "notes_on_the_results": {"doubts": ["Another proposed path, which might be lower, came to nothing in DFT. The path has a hump, at which no saddle was found."]}, "run_times": ["search for the step's paths with the learned potential PET-MAD and D3(BJ) (157 atoms): 5,412 s on 16 vCPUs (AMD EPYC).", "first guesses at the step's saddles with the learned potential PET-MAD and D3(BJ) (157 atoms): 543 s on 16 vCPUs (AMD EPYC).", "searches for saddles and their ends with a learned potential, and not DFT, 3 runs (157 atoms): 38 to 326 s each on one shared H100.", "turning groups about their bonds, with no energies: 2 s on 4 vCPUs (AMD EPYC).", "relaxations with a learned potential, and not DFT, 2 runs (145 to 157 atoms): 51 to 75 s each on one shared H100.", "checks of the proposed structures with the learned potential PET-MAD and D3(BJ), 2 runs (157 atoms): 78 to 548 s each on 8 vCPUs (AMD EPYC).", "r²SCAN+rVV10 relaxation in our DFT code, with the learned potential PET-MAD choosing the steps, 21 runs (112 to 157 atoms): 39 to 332 s each on 16 vCPUs (AMD EPYC, Intel Xeon).", "r²SCAN+rVV10 single point in our DFT code, with a search for lower electronic states, 25 runs (112 to 157 atoms): 43 to 418 s each on 16 vCPUs (AMD EPYC, Intel Xeon).", "r²SCAN+rVV10 relaxation of a molecule in our DFT code, with the learned potential PET-MAD choosing the steps (45 atoms): 144 s on 16 vCPUs (AMD EPYC).", "r²SCAN+rVV10 single point of a molecule in our DFT code, with a search for lower electronic states (45 atoms): 68 s on 16 vCPUs (AMD EPYC).", "r²SCAN+rVV10 search for saddles and their ends in our DFT code, with the learned potential PET-MAD choosing the steps, 2 runs (157 atoms): 4,209 to 13,131 s each on 16 vCPUs (AMD EPYC, Intel Xeon).", "search for the lowest product with the learned potential PET-MAD and D3(BJ) (157 atoms): 610 s on 16 vCPUs (AMD EPYC).", "r²SCAN+rVV10 relaxation of a molecule in our DFT code, with the learned potential PET-MAD choosing the steps, 3 runs (12 atoms): 37 to 82 s each on 8 vCPUs (AMD EPYC, Intel Xeon).", "r²SCAN+rVV10 single point of a molecule in our DFT code, with a search for lower electronic states, 3 runs (12 atoms): 33 to 68 s each on 8 vCPUs (AMD EPYC, Intel Xeon).", "rev-vdW-DF2 single point of a molecule in our DFT code, with a search for lower electronic states (45 atoms): 60 s on 16 vCPUs (Intel Xeon).", "RPBE single point of a molecule in our DFT code, with a search for lower electronic states (45 atoms): 27 s on 16 vCPUs (AMD EPYC).", "HSE06-D3(BJ) single point of a molecule in our DFT code, with a search for lower electronic states (45 atoms): 122 s on 16 vCPUs (AMD EPYC).", "ωB97M-V single point of a molecule in our DFT code, with a search for lower electronic states (45 atoms): 260 s on 16 vCPUs (AMD EPYC).", "rev-vdW-DF2 single point of a molecule in our DFT code, with a search for lower electronic states, 2 runs (12 atoms): 31 to 59 s each on 8 vCPUs (AMD EPYC, Intel Xeon).", "RPBE single point of a molecule in our DFT code, with a search for lower electronic states, 2 runs (12 atoms): 16 to 32 s each on 8 vCPUs (AMD EPYC, Intel Xeon).", "HSE06-D3(BJ) single point of a molecule in our DFT code, with a search for lower electronic states, 2 runs (12 atoms): 28 to 74 s each on 8 vCPUs (Intel Xeon).", "ωB97M-V single point of a molecule in our DFT code, with a search for lower electronic states, 2 runs (12 atoms): 87 to 192 s each on 8 vCPUs (AMD EPYC, Intel Xeon).", "rev-vdW-DF2 single point in our DFT code, with a search for lower electronic states, 3 runs (112 to 145 atoms): 34 to 200 s each on 16 vCPUs (AMD EPYC, Intel Xeon).", "RPBE single point in our DFT code, with a search for lower electronic states, 3 runs (112 to 145 atoms): 21 to 107 s each on 16 vCPUs (AMD EPYC, Intel Xeon).", "HSE06-D3(BJ) single point in our DFT code, with a search for lower electronic states, 2 runs (112 atoms): 17 to 18 s each on one H200.", "ωB97M-V single point in our DFT code, with a search for lower electronic states, 2 runs (112 atoms): 28 to 29 s each on one H200.", "rev-vdW-DF2 single points on 3 structures in our DFT code, with a search for lower electronic states, 2 runs (157 atoms): 242 to 394 s each on 16 vCPUs (Intel Xeon).", "RPBE single points on 3 structures in our DFT code, with a search for lower electronic states, 2 runs (157 atoms): 110 to 140 s each on 16 vCPUs (AMD EPYC).", "HSE06-D3(BJ) single points on 3 structures in our DFT code, with a search for lower electronic states, 2 runs (157 atoms): 1,029 to 1,470 s each on 16 vCPUs (Intel Xeon).", "ωB97M-V single points on 3 structures in our DFT code, with a search for lower electronic states, 2 runs (157 atoms): 2,456 to 2,735 s each on 16 vCPUs (AMD EPYC).", "r²SCAN+rVV10 force constants by finite differences in our DFT code, 10 runs (45 to 157 atoms): 372 to 2,536 s each on 16 vCPUs (AMD EPYC, Intel Xeon).", "r²SCAN+rVV10 force constants by finite differences in our DFT code, 2 runs (12 atoms): 209 to 265 s each on 8 vCPUs (AMD EPYC 9755, Intel Xeon).", "HSE06-D3(BJ) single point in our DFT code, with a search for lower electronic states (145 atoms): 296 s on 16 vCPUs (Intel Xeon).", "ωB97M-V single point in our DFT code, with a search for lower electronic states (145 atoms): 3,333 s on 16 vCPUs (Intel Xeon)."]}